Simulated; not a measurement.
{"formula": "Ag5Au6Ga", "space_group": "Cmmm", "property": "optical response and colour of a metal", "method": {"name": "r²SCAN", "program": "dft", "known_error": "In our tests on 21 metals, its reflectance near 633 nm missed the measured one by 4 percentage points in the median, but by 19 to 28 in copper, TiN and AuAl₂, and in an earlier test by 38 in VN."}, "notes": ["The spectrum is that of independent particles, without local fields or spin–orbit coupling. The free electrons' damping isn't calculated, but taken as 0.1 eV. The transitions between bands are smeared by 0.1 eV, and their lifetimes, which would smooth peaks and dips, are left out.", "A reflectance is a flat surface's at normal incidence, and the colour is that of its mirror reflection in daylight. They and ε are means over polarisations. The film is free-standing and has that mean ε, and the sunlight is AM1.5G. The sphere is far smaller than the wavelength, and a value for a range is a mean over photon energy.", "r²SCAN puts the filled d bands of Ag and Au too high, so any transitions from them begin too low, in a true metal by some tenths of an eV.", "The lowest plasmon is taken as the first energy at which ε₁ rises through zero with an ε₂ under 2, or under 5 if that zero is sharp."], "structure": {"cell": {"a": 4.09, "b": 12.338, "c": 8.205}, "sites": [["Ag", "2a", 0, 0, 0], ["Ag", "4i", 0, 0.334, 0], ["Ag", "4j", 0, 0.3334, 0.5], ["Au", "4l", 0, 0.5, 0.2573], ["Au", "8n", 0, 0.1657, 0.252], ["Ga", "2d", 0, 0, 0.5]], "relaxed_in": "r²SCAN", "starting_structure": "a calculated one from the Alexandria database"}, "values": {"unscreened_plasma_energy_of_free_electrons_eV": 7.04, "least_unscreened_plasma_energy_over_polarisations_eV": 6.8, "polarisation_of_plasmon_and_onset": "none, as they are those of the mean ε", "lowest_plasmon_eV": null, "interband_onset_eV": null, "reflectance_percent": {"450 nm": 49, "550 nm": 76, "633 nm": 87, "650 nm": 88}, "permittivity_at_633_nm": {"ε1": -16, "ε2": 4.9}, "interband_ε2": {"0.5 eV": 124, "0.75 eV": 51, "1 eV": 25, "1.25 eV": 13, "1.5 eV": 7.8, "2 eV": 4.1, "3 eV": 7.2, "5 eV": 4.4}, "plasmonic_quality_−ε1/ε2_at_633_nm": 3.2, "colour_CIELAB": {"L*": 90, "a*": 1, "b*": 21, "C*": 21}, "sunlight_absorbed_by_an_opaque_piece_percent": 19, "daylight_through_a_10_nm_film_percent": 48, "width_of_hyperbolic_range_eV": 0.0, "absorption_of_a_small_sphere_in_water_um2_per_um3": {"400 to 700 nm": 30, "700 to 1350 nm": 1.3}, "mean_interband_ε2_from_800_to_2500_nm": 36}, "ground_state": {"method": "r²SCAN", "program": "dft", "energy_above_hull_meV_per_atom": 27, "magnetic_order": "none"}, "notes_on_the_results": {"notes": ["The free electrons' plasma energy is 7.04 eV (7.3 along a, 7.0 along b and 6.8 along c). The mean ε₁ first rises through zero at 6.07 eV, but with an ε₂ of 3.7 that is too damped to count as a plasmon. With such a loss a zero counts only if its width is under a fifth of its energy, and this one's width is more than that energy. The mean ε has no plasmon up to 23 eV.", "Up to 8 eV, the mean ε₂ of the transitions between bands has a local peak of 7.2 at 3.1 eV. It is already over 1 at 0.3 eV, the lowest energy that is looked at, so no onset is given.", "At 633 nm, depending on the polarisation, it reflects 89% along a, 87% along b and 85% along c, a contrast of 3 points by the unrounded values.", "The absorption of a small sphere of it in water has no strong, clear peak between 0.5 and 5 eV, but rises to 87 μm² per μm³ by 5 eV. The sphere's plasmon needs ε₁ near −3.5 and a small ε₂.", "From 5.70 eV to 6.31 eV, ε₁ is negative for one polarisation and positive for another. But to count as hyperbolic it has to be larger in size than ε₂ in both, and no such range is 0.05 eV wide. Within that stretch it comes nearest at 6.00 eV, where ε is −0.17 + 3.5i along a, −0.16 + 3.6i along b and 0.18 + 3.9i along c.", "The remaining notes are on the crystal's structure and ground state.", "The crystal's relaxation began in space group P2/m with 12 atoms in the primitive cell, and ended within 0.03 Å of the higher symmetry of space group Cmmm."]}, "run_times": {"this_property": ["r²SCAN single point with independent-particle optics (12 atoms, 288 k-points, 144-point k-mesh for the optics, 176 bands, k·p interpolation between the k-points): 4.4 min on 4 vCPUs (Intel Xeon)."]}}